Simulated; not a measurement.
{"material": "amorphous Al₀.₈Ca₀.₂O₁.₀₂N₀.₂₅ on monolayer MoS₂", "family": "amorphous insulators on monolayer channels", "design": {"channel": "MoS2", "host": "Al", "guest": "Ca", "share": 0.2, "nitrogen": 0.2}, "what": "band alignment of amorphous Al₀.₈Ca₀.₂O₁.₀₂N₀.₂₅ and monolayer MoS₂, as the mean of 9 stacks", "method": "A stack is periodic, with one perfect trigonal prismatic sheet of 12 formula units between the two faces of a film of the insulator. The film was melted and quenched alone by the learned potential PET-MAD, with every mass set to 25 u, and four hydrogens on each face, which extra anions balance (two H₂O in an oxide). Restraints kept it within 21 Å, the anions apart, and each hydrogen on an anion near its face. That potential, with D3's dispersion, laid the sheet on the film and set the stack's height. Then r²SCAN+rVV10 relaxed its atoms for up to about eight steps at Γ, and r²SCAN at one other k-point lined up the sheet and the film's middle by the potentials at their atoms. The insulator's edges are medians over 6 cells of the glass alone, which PET-MAD quenched and r²SCAN relaxed. They are from PBE0 with 1/ε∞ of exact exchange, in one snapshot of PET-MAD's zero-point and 300 K vibrations. The sheet is cut from the 2H crystal, as r²SCAN+rVV10 relaxes that. Its edges are the free sheet's in HSE06, each moved as spin–orbit coupling moves r²SCAN's. The code is our DFT code, but for the crystal, the spin–orbit shifts and the glass's ε∞, which are VASP's. VASP is version 6.6.1, in our patched build r9 for the channel, and our patched build r10 for the permittivity. Stacks and cells of the glass are tested by their structures, with limits of our own, and those that fail are left out of the means. A stack fails if its film flew apart in the melt, if its film is polarised, if it holds a molecule of N₂, or if it partly crystallised. A cell of the glass fails for either of the last two reasons, and also counts as partly crystallised if neighbouring cations' bond-order vectors q₆ overlap by over 0.5 on average. One with a bond between two anions is also run in r²SCAN on 2×2×2 k-points, and fails unless it has a gap of at least 0.5 eV there. Any that fail several tests are counted under only one. The method's own check against measurements was made without these tests. A film counts as polarised if its ions' formal charges, such as −2 for O, add up to a dipole of over 15 e Å, or if its potential varies by over 1 eV with depth. That potential is r²SCAN's at the atoms, less the bulk glass's, averaged over each of six layers 3 Å deep, and without the part that the two surfaces share in the median of this design's films. PET-MAD gives forces in two ways, as the gradient of its energy and by a quicker direct prediction, which needn't agree with it. The glass alone was quenched with the gradient. The stacks, and the glasses in the method's own check against measurements, were quenched with the direct forces. The optical permittivity is from r²SCAN in VASP.", "check_against_measurements": {"summary": "This method failed its check, against 20 barriers for holes by photoemission on MoS₂ and WS₂ of one or more layers. A change of insulator was 1.31 eV off (root mean square), where 0.5 was allowed and predicting no change gives 1.28. The values were 1.0 eV off, and the worst, one each of TiO₂ and ZnO, 2.5 eV. Three changes of channel on silica were 0.95 eV off, against 0.57. Six conduction edges by internal photoemission were from 0.4 eV too low to 1.4 eV too high. These figures are from before hydrogen was tethered to the anions in the melt. The channel's gap, which the barrier for electrons subtracts, is unchecked, as are the density, the permittivity and the bonds.", "properties": {}}, "caveats": ["A stack has a gap if r²SCAN gives it over 0.3 eV at its one k-point. The others are averaged in, and the mean is unsound if they are the majority.", "By our own rule, a cell is partly crystallised if its cations' strongest Bragg peak is over half a perfect crystal's. Glassy ones have 0.15 to 0.4 of it, and some lie between.", "The hybrid's gaps of these glasses can miss those of real films by about 2 eV either way. Silica's is 9.9 eV against a measured 8.9 (Afanas'ev and Stesmans, 2000).", "The quick quench leaves defects in some films, such as molecules of water, or silicon with under four anions."], "caution": "Some of these results are doubtful; see the notes after them.", "against_photoemission": "This very pair wasn't compared. In the check's Al₂O₃ on monolayer MoS₂, the insulator's conduction edge over the channel's valence edge is 0.31 eV above one group's measured value, and the barrier for holes is 0.61 eV below one group's measured value. In the check's Al₂O₃ on multilayer MoS₂, the barrier for holes is within 0.1 eV of the median of 2 series of measurements (whose values span 0.0 eV). Nitrogen moves the valence edge, and this design may miss by another amount.", "percent_of_stacks_with_a_gap": 88.889, "channel_gap_ev": 2.088, "values": {"electron_barrier_ev": 2.734, "hole_barrier_ev": 0.805, "insulator_gap_ev": 5.627, "density_g_cm3": 2.916, "optical_permittivity": 3.057}, "standard_errors_of_sampling": {"electron_barrier_ev": 0.17, "hole_barrier_ev": 0.164, "insulator_gap_ev": 0.104, "density_g_cm3": 0.019, "optical_permittivity": 0.018}, "standard_deviation_between_stacks_ev": 0.455, "with_the_glass_edges_from": {"r2scan": {"electron_barrier_ev": 2.075, "hole_barrier_ev": -0.674}, "hse06": {"electron_barrier_ev": 2.264, "hole_barrier_ev": 0.017}, "dielectric_dependent_pbe0_at_rest": {"electron_barrier_ev": 2.829, "hole_barrier_ev": 0.862}}, "tests_of_the_structures": {"stacks": {"calculated": 16, "passed": 9, "polarised": 7}, "cells_of_the_glass": {"calculated": 6, "passed": 6}}, "estimate_for_four_sheets": {"how": "No such stack was calculated. Four free sheets' edges are placed by the potentials at their outermost sheet's atoms, in the monolayer's line-up. They are from a 6×6 k-mesh, which can widen the gap by about 0.1 eV.", "electron_barrier_ev": 2.742, "hole_barrier_ev": 1.345, "channel_gap_ev": 1.541}, "definitions": "The barrier for holes is the channel's valence edge less the insulator's, and that for electrons is the insulator's conduction edge less the channel's. By our own rule, the glass's valence edge passes over one filled level for every 20 anions, which in oxides usually puts it 0.2 to 0.7 eV under the highest, and with nitrogen can put it further. Its conduction edge passes over up to as many empty levels that are spread over fewer than ten atoms.", "notes_on_the_results": {"caveats": ["The barriers rest on the dipoles of the film's faces, which the potential and the assumed amount of hydrogen set, and the standard errors leave that out. The potential feels no long-range field, and nothing keeps a film unpolarised. So a stack's barriers are for the film's middle, between faces whose own can differ by up to 1 eV in the stacks that count. An insulator that is grown on a sheet may meet it quite differently, and its screening of the sheet's gap isn't included."]}, "run_times": ["r²SCAN and HSE06 on the channel in our DFT code, 2 runs (3 to 12 atoms): 8 to 30 s each on 16 vCPUs (AMD EPYC, Intel Xeon).", "melt and quench of the film with PET-MAD, 16 runs (148 atoms): 2,238 to 3,817 s each on 4 vCPUs (AMD EPYC).", "relaxation of the sheet on the film with PET-MAD and D3, 16 runs (184 atoms): 375 to 925 s each on 4 vCPUs (AMD EPYC).", "r²SCAN+rVV10 relaxation of the stack in our DFT code, 16 runs (184 atoms): 57 to 142 s each on 16 vCPUs (AMD EPYC, Intel Xeon).", "melt, quench and vibrations of the glass with PET-MAD, on its energy's gradient, 6 runs (125 atoms): 2,591 to 2,903 s each on 4 vCPUs (Intel Xeon).", "r²SCAN relaxation of the glass in our DFT code, 6 runs (125 atoms): 90 to 636 s each on 16 vCPUs (AMD EPYC, Intel Xeon).", "levels of the glass in our DFT code, once with HSE06 and twice with dielectric-dependent PBE0, 6 runs (125 atoms): 175 to 509 s each on 16 vCPUs (AMD EPYC, Intel Xeon)."]}